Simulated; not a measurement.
{"formula": "CrNi9Ge2", "space_group": "P4/mmm", "property": "magnetocrystalline anisotropy and orbital moments", "method": {"name": "r²SCAN with spin–orbit coupling, in the projected form, by second variation, summed by tetrahedra", "program": "dft", "known_error": "On 20 ferromagnetic metals in our tests, given their measured structures and orders, it had the measured easy direction for 16 and the anisotropy constant within a factor of two for 10, but another order can reverse its sign. r²SCAN has no unique form for spins that can tilt. On 60 random magnets with small cells, in the DFT code but with smearing, older PAW data and coarser k-meshes, the spin–orbit part in its multicollinear form, which we trust less, differed from the projected form's by a median of 21%, and had the other sign for 6. In the projected form, second variation came within 10% of self-consistent runs for 56 of the 58 of those that had both."}, "notes": ["The anisotropy is for 0 K, and includes the dipolar energy. We haven't tested the orbital moments against measurements.", "An element's sites are numbered as they come in the structure.", "The remaining notes are on the crystal's structure and ground state.", "r²SCAN puts the magnetic metals Cr, Fe and Co too low in energy beside many of their compounds, so one that has been made can seem unstable, most of all where that element is among its competing phases.", "r²SCAN can give a metal moments that are too large, or that the real one lacks, and can choose the wrong order."], "caution": "The crystal's structure or ground state is in some doubt; see the notes after the results.", "structure": {"cell": {"a": 3.53, "c": 10.579}, "sites": [["Cr", "1a", 0, 0, 0], ["Ni", "1c", 0.5, 0.5, 0], ["Ni", "2e", 0, 0.5, 0.5], ["Ni", "2h", 0.5, 0.5, 0.3335], ["Ni", "4i", 0, 0.5, 0.1653], ["Ge", "2g", 0, 0, 0.333]], "relaxed_in": "r²SCAN", "starting_structure": "a calculated one from the Alexandria database"}, "values": {"anisotropy_constant_MJ_per_m3": 0.071, "anisotropy_energy_meV_per_magnetic_atom": 0.058, "easy_axis": "c", "direction_is_clear_of_the_k_point_error": true, "spin_magnetisation_T": 0.17, "orbital_moments_μB": {"spins along c": {"Cr": -0.004, "Ni2": 0.002, "Ni3": 0.005, "Ni4": 0.013}, "spins along a": {"Cr": 0.004, "Ni2": 0.0, "Ni3": 0.003, "Ni4": 0.015}}}, "ground_state": {"method": "r²SCAN", "program": "dft", "energy_above_hull_meV_per_atom": 18, "magnetic_order": "ferromagnetic", "kind_of_order_is_decided_in_this_method": false}, "notes_on_the_results": {"notes": ["Spin–orbit coupling is added to the collinear state by second variation. In r²SCAN the spin moments within atomic spheres are Cr 2.28, Ni2 0.04, Ni4 −0.13 μB.", "The easy axis is c. Spins at right angles to it, along a, cost 0.058 meV per magnetic atom more, so K = 0.071 MJ/m³, to within about 0.030 from the k-points and how they are summed.", "In meV per magnetic atom, the energy along a less that along c is made of +0.043 from spin–orbit coupling in second variation with smearing, +0.050 from removing the smearing and −0.035 from the dipolar fields between the atoms (without a sample's shape). Half the change in each element's spin–orbit energy is Cr +0.067, Ni −0.039, Ge +0.015. That splits what two elements cause together equally between them, and would add up to the first part if second order were exact. The shares leave out what removing the smearing adds, so they are at best a rough guide to which element causes the anisotropy.", "Orbital moments are means over a site's atoms, projected on orthogonalised (Löwdin) atomic orbitals, in second variation, and positive where parallel to the atom's spin.", "The anisotropy field 2|K|/M would be 1.04 T and the hardness 1.74, but no field, magnetic hardness or energy product is given as a value where μ₀M is under 0.2 T.", "The dipolar part is summed over the spin density of the run without spin–orbit coupling. It leaves out each atom's field on itself, taking an atom to be all the points that lie nearest to it.", "In its projected form, r²SCAN sees the spin density only along the direction that is being tested, so a tilt of the spins away from that direction has no exchange field.", "The finest k-mesh has 2,304 points. The directions' energies are summed on it by tetrahedra, which have no smearing but converge more slowly with the k-mesh. The density, the spin and orbital moments and the elements' shares have a Gaussian smearing of 0.1 eV. The PAW data and the cutoff, of 528 eV, are the defaults of the DFT code.", "The remaining notes are on the crystal's structure and ground state.", "The magnetic order is undecided, since the lowest states are too close to rank with confidence."]}, "run_times": {"this_property": ["r²SCAN single point (12 atoms, 288 k-points, spin-polarised): 42 s on 4 vCPUs (Intel Xeon).", "NumPy and SciPy, dipolar sum over the spin density: 12 s on 4 vCPUs (Intel Xeon).", "r²SCAN single point with force-theorem magnetic anisotropy, continued from the converged state (12 atoms, 288 k-points, 2,304-point k-mesh for the non-self-consistent bands, spin-polarised): 5.1 min on 4 vCPUs (Intel Xeon).", "Together these used 24 vCPU-minutes."]}}